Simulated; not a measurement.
{"formula": "CsAg2BiCl6", "space_group": "R3", "property": "band gap", "method": {"name": "HSE06, without phonons or spin–orbit coupling, but for the values that name the coupling", "program": "dft", "known_error": "In our tests on 56 compounds of Tl, Pb or Bi, HSE06 without spin–orbit coupling missed the measured gap by 0.5 eV on average, and was usually too wide."}, "notes": ["HSE06's band edges were sought on its k-mesh, at points where the ground state's bands lie at or near their edges, and where its own levels pointed to a narrower gap. So a place that symmetry doesn't fix is usually taken from those bands, and is only rough.", "The change that spin–orbit coupling makes to the gap is from HSE06 made self-consistent with it.", "In our tests on 16 gaps under 4 eV, HSE06 with the coupling was 0.2 eV narrower than measured on average, and it can be 1 eV narrower in an ionic crystal.", "Coordinates of k are in the reciprocal axes of the conventional cell."], "structure": {"cell": {"a": 7.134, "c": 19.278}, "sites": [["Cs", "3a", 0, 0, 0], ["Ag", "3a", 0, 0, 0.2116], ["Ag", "3a", 0, 0, 0.7407], ["Bi", "3a", 0, 0, 0.5455], ["Cl", "9b", 0.0082, 0.3263, 0.8097], ["Cl", "9b", 0.1351, 0.7926, 0.3033]], "relaxed_in": "r²SCAN+rVV10", "starting_structure": "a calculated one from the Alexandria database"}, "values": {"band_gap_eV": 3.83, "gap_type": "indirect, but nearly direct", "valence_top_at": "zone-boundary point k = (0, 0.5, 1)", "conduction_bottom_at": "Γ", "least_direct_gap_eV": 3.86, "least_direct_gap_at": "near k = (0, 0, 0.29)", "band_gap_with_spin_orbit_eV": 2.87, "least_direct_gap_with_spin_orbit_eV": 2.89}, "ground_state": {"method": "r²SCAN+rVV10", "program": "dft", "energy_above_hull_meV_per_atom": 42, "band_gap_eV": 2.85, "band_gap_with_spin_orbit_eV": 1.99, "magnetic_order": "none"}, "run_times": {"this_property": ["HSE06 single point with band energies, 2 runs (10 atoms): 10 s (16 k-points, bands at 3 k-points) and 17 s (50 k-points, bands at 4 k-points) on 16 vCPUs (AMD EPYC).", "HSE06+SOC single point with band energies (10 atoms, 16 k-points, bands at 3 k-points): 84 s on 16 vCPUs (AMD EPYC).", "Together these used 30 vCPU-minutes."]}}